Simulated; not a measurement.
{"material": "amorphous Ge₃₀Se₅₂Te₁₃S₅", "family": "infrared chalcogenide glasses", "design": {"base": "Se", "second": "Ge", "second_percent": 30, "third": "Te", "third_percent": 13, "fourth": "S", "fourth_percent": 5}, "nominal_atomic_percent": {"Ge": 30.0, "S": 5.0, "Se": 52.0, "Te": 13.0}, "method": "A learned potential (a NEP) cooled 6 melts of about 100 atoms (starting temperature 1200 K) at 0.7 K/ps, under 0.3 GPa, and another, PET-MAD, annealed them. r²SCAN+rVV10 then relaxed each glass's atoms and volume at 0 K. The melts were cooled under a load, which was chosen to bring six trial glasses near their measured densities. So fast a quench leaves more disorder than a real glass has, and the composition may really crystallise or unmix. VASP then calculated the cells in r²SCAN+rVV10 at one k-point, without spin. A cell counts as relaxed if no force is over 0.15 eV/Å. A learned potential proposes how the ions follow a strain or a field, and directions in which it slides are pinned. That can leave one cell's modulus a fifth too high. The moduli are Voigt's averages, an upper bound. Neighbours are counted within 0.4 Å of the sum of their covalent radii but not across four-membered rings, and their means are over the atoms. The mean bond length averages each kind of bond's median. The formation energy is from the elements' crystals and molecules, whose runs had their own cutoff and k-meshes, with no correction. The electrons' responses are plain r²SCAN's. The spectrum is of independent electrons on a finer mesh, with the empty bands raised by HSE06's shift. Tauc's line is fitted where α is 100,000 to 400,000 per cm. The index is at 1550 nm, from that spectrum alone. The index leaves out the defects' absorption, below the Tauc gap or under 0.25 eV in r²SCAN. A nearly gapless cell's index can be a fifth from the others'.", "check_against_measurements": {"summary": "Against measurements on chalcogenide films and glasses, this method's mean error, and its root-mean-square error in a change, were: density 3% low and 4% (32 cases, and 1 with no value); Young's modulus 14% low and 20% (32 cases); index 7% high and 11% (18 cases); dielectric constant κ 4% high and 24% (8 cases, and 2 with no value); Tauc gap 22% low and 29% (27 cases). Over amorphous materials of all sorts, they were 1% high and 2% for 50 bond lengths, and 1% high and 13% for 53 coordination numbers. Between like materials the Tauc gap did no better than predicting no change. There were too few cases to judge dielectric constant κ. No formation energy or thermal conductivity was compared.", "properties": {"density": {"bar": "met", "least_change_taken_as_resolved": "10%"}, "Young's modulus": {"bar": "missed, with an error in a change of 20%, against a bar of 13% and 44% for predicting no change", "least_change_taken_as_resolved": "22%"}, "refractive index": {"bar": "missed, with an error in a change of 11%, against a bar of 3.5% and 22% for predicting no change", "least_change_taken_as_resolved": "13%"}, "mean bond length": {"bar": "missed, with an error in a change of 2.7% among films, against a bar of 2% and 22% for predicting no change", "least_change_taken_as_resolved": "4%"}, "mean coordination number": {"bar": "missed, with an error in a change of 13% (15% among films), against a bar of 10% and 69% for predicting no change", "least_change_taken_as_resolved": "17%"}}, "failed": {"Tauc gap, between like materials": "an error in a change of 29%, against a bar of 9% and 24% for predicting no change"}}, "remarks": ["Tauc's line is fitted to the cells' mean r²SCAN spectrum of independent electrons, raised by that much, where α is 100,000 to 400,000 cm⁻¹."], "density_g_per_cm3": {"mean": 4.278, "standard_error": 0.025, "cells": 6}, "youngs_modulus_gpa": {"mean": 16.19, "standard_error": 0.607, "cells": 6}, "refractive_index": {"mean": 2.617, "standard_error": 0.016, "cells": 4}, "static_dielectric_constant": {"mean": 10.025, "standard_error": 1.284, "cells": 2}, "tauc_gap_ev": {"mean": 1.408, "standard_error": 0.017, "cells": 4}, "mean_coordination": {"mean": 2.607, "standard_error": 0.007, "cells": 6}, "mean_bond_length_angstrom": {"mean": 2.413, "standard_error": 0.001, "cells": 6}, "formation_energy_ev_per_atom": {"mean": -0.162, "standard_error": 0.002, "cells": 6}, "reuss_lower_bound_on_youngs_modulus_gpa": 13.49, "neighbours": {"Ge": {"Ge": {"number": 0.033, "median_distance_angstrom": 2.476}, "S": {"number": 0.328, "median_distance_angstrom": 2.243}, "Se": {"number": 3.206, "median_distance_angstrom": 2.381}, "Te": {"number": 0.367, "median_distance_angstrom": 2.607}}, "S": {"Ge": {"number": 1.967, "median_distance_angstrom": 2.243}, "Se": {"number": 0.033, "median_distance_angstrom": 2.304}}, "Se": {"Ge": {"number": 1.849, "median_distance_angstrom": 2.381}, "Se": {"number": 0.045, "median_distance_angstrom": 2.385}, "Te": {"number": 0.125, "median_distance_angstrom": 2.558}}, "Te": {"Ge": {"number": 0.846, "median_distance_angstrom": 2.607}, "Se": {"number": 0.5, "median_distance_angstrom": 2.558}, "Te": {"number": 0.769, "median_distance_angstrom": 2.756}}}, "spectrum": {"note": "Near and below the gap it includes the defect states that so fast a quench leaves.", "photon_energy_ev": [0.4, 0.9, 1.4, 1.9, 2.4, 2.9, 3.4, 3.9, 4.4], "epsilon_2": [0.0, 0.001, 0.183, 1.387, 3.243, 4.997, 6.211, 5.789, 5.587]}, "notes_on_the_results": {"remarks": ["Cell 3 gave no response to a field. Its Born charges missed their sum rule by over 0.1 e an atom, as a stalled run's can, and it is left out.", "Cell 4 gave no response to a field. Its ε∞ was very uneven or far too large, as a level in the gap can make it, and is left out.", "HSE06's highest filled and lowest empty levels at Γ, which may be a defect's, lie 1.59, 1.39, 1.47, 1.05 eV apart in the cells. It puts the six levels on each side of the gap 0.52 eV further apart, on average, than r²SCAN does.", "The cells' own indices are 2.578, 2.646, 2.603, 2.638, and those cells' mean density is 4.265 g/cm³."]}, "run_times": ["melt and quench on a learned NEP in LAMMPS, and an anneal on PET-MAD-S 1.6, 6 runs (100 atoms): 1,033 to 1,083 s each on 4 vCPUs (AMD EPYC).", "r²SCAN+rVV10 relaxation in VASP, 6 runs (100 atoms): 1,007 to 2,496 s each on 16 vCPUs (AMD EPYC).", "r²SCAN response to a field in VASP, 4 runs (100 atoms): 2,371 to 5,166 s each on 16 vCPUs (AMD EPYC).", "r²SCAN+rVV10 force constants in VASP, 3 runs (100 atoms): 571 to 1,040 s each on 16 vCPUs (AMD EPYC, Intel Xeon).", "r²SCAN+rVV10 elastic constants in VASP, 6 runs (100 atoms): 953 to 1,772 s each on 16 vCPUs (AMD EPYC, Intel Xeon).", "HSE06 levels in VASP, 4 runs (100 atoms): 222 to 298 s each on 16 vCPUs (AMD EPYC, Intel Xeon).", "r²SCAN optical spectrum in VASP, 4 runs (100 atoms): 713 to 818 s each on 16 vCPUs (AMD EPYC)."]}